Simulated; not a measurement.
{"formula": "BeGaF5", "space_group": "C2/c", "property": "Bader charges", "method": {"name": "r²SCAN, with Bader's analysis of the density", "program": "our DFT code", "known_error": "In our tests on over 100 crystals, our DFT code's and VASP's mean charges of an element differed by 0.01 e in the median, and by about 0.3 e at most, in perchlorates, where our DFT code's match a calculation with all the electrons."}, "notes": ["Sites are numbered by element in the order of the structure's list, and are given only where an element's atoms differ by 0.05 e or more.", "A Bader charge is not an oxidation state: in a salt it's usually smaller, and in an alloy it also counts how the atoms share the space.", "Our own script averages the atoms' charges, and gives any maximum of the density on a bond between two like atoms of a non-metal or metalloid to those atoms.", "The remaining notes are on the crystal's structure and ground state.", "The gap of a halide in r²SCAN is typically 25 to 35% too narrow, by our tests."], "values": {"mean_charges_e": {"Be": 1.79, "Ga": 2.25, "F": -0.81}, "charges_of_unlike_sites_e": {"F1": -0.75, "F2": -0.82, "F3": -0.82}, "mean_basin_volumes_Å3": {"Be": 1.3, "Ga": 6.3, "F": 14.8}}, "structure": {"cell": {"a": 6.665, "b": 7.93, "c": 7.082, "beta": 116.17}, "sites": [["Be", "4e", 0, 0.3317, 0.25], ["Ga", "4a", 0, 0, 0], ["F", "4e", 0, 0.9181, 0.25], ["F", "8f", 0.0815, 0.2164, 0.12], ["F", "8f", 0.1946, 0.4436, 0.401]], "relaxed_in": "r²SCAN", "starting_structure": "a calculated one, made by putting other elements into a structure from the Materials Project or the Crystallography Open Database and relaxing it with the learned potential PET-OMat"}, "ground_state": {"method": "r²SCAN", "program": "our DFT code", "energy_above_hull_meV_per_atom": 10, "magnetic_order": "none"}, "notes_on_the_results": {"notes": ["The basins leave out 3% of the cell, where the density is under 0.001 electrons per bohr³."]}, "run_times": {"this_property": ["Our DFT code, r²SCAN single point with Bader charges (14 atoms, 245 k-points): 24 s on 4 vCPUs (Intel Xeon)."]}}